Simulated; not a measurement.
{"film": "amorphous InGaZnO₄ of low density (5.53 g/cm³)", "defect": "one H in an oxygen vacancy", "method": "Plane-wave PAW DFT in VASP 6.6.1, with the potentials In_d, Ga_d_GW, Zn, O and H, at 450 eV, in a periodic amorphous cell of about 72 metal atoms, made self-consistent at the one k-point (¼, ¼, ¼). Each run begins with a rough one in PBEsol, which in a charged cell gives a BRMIX warning, as it starts from neutral atoms. Every run is a single point at a structure that r²SCAN relaxed in our DFT code, in a cell that a learned potential had quenched. A defect's structure is a minimum from a search about one site. It needn't be the lowest there, nor its charge the stable one. The cell has one defect for about 100 O, and a uniform background cancels any charge. Its O are matched to the perfect film's by the least movement, which also names any vacant site, and a distance from the defect is from the nearest of that site and its H. r²SCAN and LAK are meta-GGAs, and HSE06 is a screened hybrid. A hyperfine coupling, as ESR or ENDOR sees it, is between the cell's one unpaired electron and a nucleus, with the atoms at rest, scalar relativity and no spin–orbit coupling. It has an isotropic (Fermi contact) part and a dipolar one, and its principal values include both. The core's polarisation is included for O, and left out for the metals. The nuclear g-factors are 5.586 for ¹H, −0.758 for ¹⁷O, 1.231 for ¹¹⁵In, 1.344 for ⁶⁹Ga and 0.350 for ⁶⁷Zn, from PySCF's table. An atom's spin is that within its own sphere, so the atoms' spins add up to less than one, and H's small sphere holds only about 37% of a neutral H atom's. The spread is the share of the atoms over which the spin lies, by the participation ratio of their spins' sizes. The pattern's standard deviation is that in field of all the ESR lines together, resolved splittings included, from the couplings of all the cell's In, Ga and H, taken as those isotopes, over all directions, at a g of 2 and in a much greater field. It isn't one line's width, and where one nucleus gives most of it, ESR may see separate lines. In, Ga and Zn count as bonded to O within 2.65, 2.35 and 2.5 Å, and to H within 2.45, 2.2 and 2.25, and H to O within 1.3.", "film's_making": "The film is modelled by 8 cubic, periodic and stoichiometric cells of 168 atoms, with no surface and no hydrogen of their own. A learned potential cooled each from a melt, at 10 K/ps from 1,900 to 700 K, in a swollen box that it then released, which left it less dense, with wider voids. r²SCAN relaxed the cells to zero pressure, though a cube keeps a shear stress of about 1 GPa, and aged them: it put a vacancy (neutral, and +2) or a proton at each O, or a hydride beside each metal atom, relaxed, undid that and relaxed again, and kept any form that was over 0.04 eV lower with no O–O or metal–metal bond. A wider search can still find lower ones. A sputtered or ALD film isn't made so, and its structure may differ.", "known_errors": "Such a form is almost never the stable one, and many sites have none. Of about 2,100, 99% lay over the mean of the two neighbouring charges in HSE06, and a neutral H atom by 1.7 to 3.2 eV. In eight small radicals in r²SCAN, each element's largest principal values were on average within 3% of those of PySCF with all electrons. In another, whose spin lies in a p orbital of O, r²SCAN's isotropic part there was 50% too large, and HSE06's 4%. At a Zn with spin in its d shell, the core's term that is left out can exceed the isotropic coupling. In six defects' cells in r²SCAN, four k-points moved the largest isotropic coupling by at most 3%, though in three the gap closed, so a larger cell, which wasn't tried, might not hold the electron so. LAK's and HSE06's values are at r²SCAN's structure, and would differ at their own. No second code has repeated a film.", "lab_check": "Against the largest principal values at ten nuclei, of interstitial Zn in ZnSe, H in CaF₂, muonium in MgO and the radicals ZnH, GaO and InO, HSE06's median miss was 5%, with eight within 30%, which passes our bars of 15% and three quarters. r²SCAN's was 5%, and LAK's 6%. But the only Ga and In among them, in GaO and InO, were 46 and 68% too small in HSE06, 30 and 44% in r²SCAN, and 10 and 12% in LAK. We found no measured coupling of a vacancy, or in a film.", "series": "Hyperfine couplings: single H atoms in oxygen vacancies in amorphous InGaZnO₄ of low density (5.53 g/cm³)", "cell": {"name": "cell 6, site 164", "atoms_with_no_defect": "In24 Ga24 Zn24 O96", "side_Å": 13.27, "film's_density_g/cm³": 5.53}, "charge": "0", "hydrogen_is": "H on metal", "metals_about_the_vacant_site_in_the_perfect_film": "InGaZn2", "atoms_within_4_Å_of_the_defect_or_described_below,_by_their_numbers_in_this_cell,_xyz_in_Å": "the vacant site: -0.40 -0.13 0.27; H 167: 0.00 0.00 0.00; Ga 43: 1.28 -1.03 0.22; Zn 69: -0.49 0.86 -1.44; In 7: -1.63 1.39 1.36; O 166: -0.61 -2.57 0.22; O 87: 2.58 0.24 0.66; Zn 53: -2.30 -1.90 0.97; O 108: -1.93 1.87 -0.67; O 93: 1.40 -1.86 -1.45; O 129: 0.13 2.52 1.58; O 143: -3.15 -1.17 -0.66; O 80: 0.82 1.91 -2.31; O 119: -1.29 -0.14 -2.89; O 154: 1.88 -2.37 1.32; In 17: 2.13 2.15 1.34; Ga 32: 0.04 -3.15 -1.41; O 113: -2.97 -0.95 2.60; Ga 34: -2.48 -1.46 -2.34; In 0: -4.49 3.31 0.82; Zn 61: -3.99 -2.62 3.24", "about_this_form": ["In r²SCAN this form's highest filled level lies over the conduction edge or within 0.3 eV of it, so in a larger cell the band may take its electrons."], "electrons": "one more than O²⁻, OH⁻, H⁻ and H₂ need", "spin's_spread": {"r²SCAN": 0.03, "LAK": 0.028, "HSE06": 0.025}, "atom_with_the_most_spin_in_its_sphere": {"r²SCAN": "In 7", "LAK": "In 7", "HSE06": "In 7"}, "nuclei,_which_are_any_H_and_the_atoms_with_the_most_spin_or_contact_density": [{"nucleus": "¹H of atom 167", "neighbours_(and_how_many_O_each_metal_has)": "Ga at 1.66 Å (3 O), Zn at 1.75 Å (3 O); nearest O at 2.65 and 2.68 Å", "spin_in_s,_p_and_d": {"r²SCAN": "0.008 0.001 0.000", "LAK": "0.008 0.001 0.000", "HSE06": "0.007 0.001 0.000"}, "isotropic_coupling_MHz": {"r²SCAN": 33.4, "LAK": 33.1, "HSE06": 26.8}, "principal_values_MHz": {"r²SCAN": [28.4, 29.3, 42.3], "LAK": [28.1, 28.9, 42.4], "HSE06": [21.4, 22.3, 36.6]}}, {"nucleus": "¹¹⁵In of atom 7", "neighbours": "O at 2.10, 2.11 and 2.13 Å; nearest metal Zn at 3.08 Å", "from_the_defect_Å": 2.24, "in_the_perfect_film": "O at 2.08, 2.10, 2.15, 2.16 and 2.17 Å; nearest metal Zn at 2.96 Å", "moved_from_there_Å": 0.08, "spin_in_s,_p_and_d": {"r²SCAN": "0.204 0.082 -0.003", "LAK": "0.218 0.090 -0.008", "HSE06": "0.238 0.082 0.000"}, "isotropic_coupling_MHz": {"r²SCAN": 6566, "LAK": 6935, "HSE06": 6878}, "principal_values_MHz": {"r²SCAN": [6486, 6488, 6725], "LAK": [6843, 6846, 7116], "HSE06": [6791, 6795, 7049]}}, {"nucleus": "¹⁷O of atom 113", "neighbours_(and_how_many_O_each_metal_has)": "Zn at 2.00 Å (4 O), Zn at 2.06 Å (5 O), Zn at 2.12 Å (4 O), In at 2.17 Å (6 O)", "from_the_defect_Å": 3.56, "in_the_perfect_film": "Zn at 2.02 Å (5 O), Zn at 2.06 Å (4 O), In at 2.17 Å (5 O), In at 2.22 Å (6 O)", "moved_from_there_Å": 0.79, "spin_in_s,_p_and_d": {"r²SCAN": "0.011 0.049 0.000", "LAK": "0.011 0.055 0.000", "HSE06": "0.011 0.046 0.000"}, "isotropic_coupling_MHz": {"r²SCAN": -96, "LAK": -99, "HSE06": -99}, "principal_values_MHz": {"r²SCAN": [-86, -87, -115], "LAK": [-89, -90, -118], "HSE06": [-89, -90, -119]}}, {"nucleus": "¹⁷O of atom 129", "neighbours_(and_how_many_O_each_metal_has)": "Zn at 1.87 Å (4 O), In at 2.05 Å (4 O), In at 2.10 Å (3 O)", "from_the_defect_Å": 2.97, "in_the_perfect_film": "Zn at 1.87 Å (4 O), In at 2.03 Å (4 O), In at 2.08 Å (5 O)", "moved_from_there_Å": 0.08, "spin_in_s,_p_and_d": {"r²SCAN": "0.007 0.048 0.000", "LAK": "0.006 0.051 0.000", "HSE06": "0.007 0.049 0.000"}, "isotropic_coupling_MHz": {"r²SCAN": -60.4, "LAK": -59.1, "HSE06": -62.2}, "principal_values_MHz": {"r²SCAN": [-50.7, -51.1, -79.5], "LAK": [-49.5, -50.2, -77.4], "HSE06": [-52.1, -52.4, -82.2]}}, {"nucleus": "⁶⁹Ga of atom 43", "neighbours": "O at 1.83, 1.87 and 1.88 Å; H at 1.66 Å; nearest metal Ga at 2.95 Å", "from_the_defect_Å": 1.66, "in_the_perfect_film": "O at 1.83, 1.83, 1.85 and 1.90 Å; nearest metal Ga at 3.07 Å", "moved_from_there_Å": 0.14, "spin_in_s,_p_and_d": {"r²SCAN": "0.006 0.008 0.002", "LAK": "0.006 0.008 0.002", "HSE06": "0.006 0.008 0.002"}, "isotropic_coupling_MHz": {"r²SCAN": 122, "LAK": 120, "HSE06": 124}, "principal_values_MHz": {"r²SCAN": [116, 116, 133], "LAK": [114, 115, 132], "HSE06": [118, 119, 136]}}, {"nucleus": "⁶⁷Zn of atom 61", "neighbours": "O at 2.01, 2.06, 2.11, 2.16 and 2.28 Å; nearest metal Zn at 2.91 Å", "from_the_defect_Å": 5.28, "in_the_perfect_film": "O at 1.94, 1.98, 2.05 and 2.07 Å; nearest metal Zn at 2.83 Å", "spin_in_s,_p_and_d": {"r²SCAN": "0.006 0.004 0.001", "LAK": "0.006 0.004 0.001", "HSE06": "0.006 0.004 0.001"}, "isotropic_coupling_MHz": {"r²SCAN": 28.7, "LAK": 27.6, "HSE06": 24.6}, "principal_values_MHz": {"r²SCAN": [27.7, 28.2, 30.3], "LAK": [26.5, 26.9, 29.3], "HSE06": [23.7, 24.0, 26.1]}}, {"nucleus": "¹¹⁵In of atom 0", "neighbours": "O at 2.06, 2.07, 2.13, 2.20 and 2.40 Å; nearest metal Ga at 3.14 Å", "from_the_defect_Å": 5.38, "in_the_perfect_film": "O at 2.06, 2.07, 2.12, 2.20 and 2.43 Å; nearest metal Ga at 3.06 Å", "moved_from_there_Å": 0.08, "spin_in_s,_p_and_d": {"r²SCAN": "0.006 0.001 0.000", "LAK": "0.005 0.001 0.000", "HSE06": "0.006 0.002 0.000"}, "isotropic_coupling_MHz": {"r²SCAN": 188, "LAK": 137, "HSE06": 158}, "principal_values_MHz": {"r²SCAN": [186, 186, 191], "LAK": [136, 136, 141], "HSE06": [156, 156, 162]}}], "ESR_pattern's_standard_deviation_mT": {"whole": {"r²SCAN": 674.3, "LAK": 712.0, "HSE06": 706.2}, "without_the_nucleus_that_adds_most": {"r²SCAN": 25.8, "LAK": 19.2, "HSE06": 21.5}}, "run_times": ["r²SCAN single point with spin, and hyperfine couplings, in VASP (168 atoms): 2,931 s on 16 vCPUs (AMD EPYC).", "LAK single point with spin, and hyperfine couplings, in VASP (168 atoms): 2,976 s on 16 vCPUs (AMD EPYC).", "HSE06 single point with spin, and hyperfine couplings, in VASP (168 atoms): 7,098 s on 32 vCPUs (AMD EPYC)."]}